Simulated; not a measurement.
{"what": "Modifying a surface, as before an etch: added Cl, on a rearranged form of bare C54-TiSi₂(001)", "coverage": "12 Cl atoms in the cell, which is 7.7 per nm², or 3/2 for each (1×1) cell of the unreconstructed face", "series": "The coverage changes, through 1, 6, 8, 12, 18 and 24 in the cell.", "method": "Plane-wave PAW DFT in our DFT code, with a smooth cutoff centred on 570 eV, a Γ-centred 3×3 mesh, a dipole correction, and Gaussian smearing of 0.2 eV, extrapolated to zero. Slabs and gases were relaxed in r²SCAN+rVV10. RPBE and rev-vdW-DF2 are single points on the r²SCAN+rVV10 structures and lattice, and of those only rev-vdW-DF2 has dispersion. The cell keeps the untreated lattice, so a modified layer can be strained. Energies have no zero-point, thermal or spin–orbit terms, and none is a barrier. Each slab's energy had a search for lower electronic states, spin-polarised ones included. Each gas is the lowest of a few shapes, in each functional's own lowest spin, which needn't be the measured ground state.", "starting_surface": "Ti₃₂Si₆₄, over 156.7 Å². The slab was cut from the bulk crystal, with 4 atomic layers. The lowest 2 are held at the bulk's places. This four-layer slab takes a slight (2×1) distortion, which is calculated and not a measured one. All that, and any count in its name, describes the surface as it was first made. A further search with nothing added, on learned potentials and then in DFT, found a rearranged form, which is the start here. Its energy against the first, in eV a cell, is -1.05 in r²SCAN+rVV10, -0.67 in RPBE and -0.69 in rev-vdW-DF2. Back bonds broken: 12 Si–Ti and 5 Si–Si. New ones: 1 Ti–Ti, 6 Si–Si and 7 Si–Ti. Atoms other than H, N, O, S and halogens that lie over 1.2 Å from the first places that they best match: 5 Si (up to 3.8 Å; 1 lifted, by up to 1.5) and 2 Ti (up to 3.9 Å). Its top, from which heights count, lies 1.5 Å above the first form's. A real surface needn't have this form.", "search": "Basin hopping with short anneals, on the learned potentials PET-MAD-XS and PET-MAD-S (1.6), which have no spin, tried 11,038 structures, with the added atoms on the surface, in its bonds and beneath it. From the lowest, 200 more were tried on another learned potential. The lowest from a search that began on the surface as it was first made was a start and a candidate too. The lowest structures at a neighbouring coverage (after a further search) and with other added elements were also tried here, first on a learned potential. The structure shown was missed by this coverage's own search, and found by a further search from a neighbouring coverage's lowest. The surface's own atoms could move, but none was added or lost. A structure didn't count if a molecule had come off, if two like added atoms had bonded, if one lay among the held atoms, or if it stood over 6 Å above the starting top. DFT calculated 24 of them and relaxed 6, with PET-MAD-S choosing the optimiser's steps. DFT ranked them without spin, apart from the few that had a search for lower states, and then tried 20 of the others again with spin. The lowest in this cell needn't be the real surface's form, nor one that it can reach.", "known_errors": "This surface's values haven't been checked against measurements. On elemental metals, r²SCAN+rVV10 overbound 14 measured adatoms by a mean 12% of their bonds (0.41 eV), and RPBE erred by 5%. Against nine measured enthalpies of reactions among main-group gases, the bare electronic energies were off by a mean 2% (0.16 eV) in r²SCAN+rVV10, 8% in RPBE, 5% in rev-vdW-DF2 and 2% in HSE06. Against four of tungsten's fluorides, which also lack spin–orbit coupling, r²SCAN+rVV10 overbound by a mean 7% (0.9 eV). Removal energies haven't been checked against measurements, and aren't etch rates. They can jump by several eV between coverages, with how well the hole heals. Of about 1,600 whose remaining atoms another calculation also reached, a fifth were over 10% lower with the rest in its lowest known form. RPBE's removal energies can be far below the others'. In one test each on Si, TiN and HfO₂, relaxing the slabs in RPBE at its own volume raised them by 1, 5 and 19% (up to 0.65 eV), which closed under a fifth of that difference. A second search, twice as hard and from another seed, ended over 0.05 eV a cell above or below the first in 3 of 78 plain overlayers, and in 33 of 76 rebuilt layers. Those 33 differed by a median 3% of the mean reaction energy (0.04 eV), and four by over 10%. On the same structures and one k-point, VASP differed from our DFT code by a mean 0.7% in both 173 reaction energies (0.01 eV) and 100 removal energies (0.03 eV). Lower structures can still have been missed. A rebuilt layer's shift of levels depends on the structure that its search ended in, which all the methods share. In 76 such layers a second search moved it by a mean 22% (0.24 eV) in r²SCAN+rVV10, and by up to 2 eV, with a change of sign. It moved 78 plain overlayers' shifts by a mean 4%, and seven of those by 0.05 to 0.5 eV.", "lowest_structure_in_r²SCAN+rVV10": "Back bonds broken in the cell: 17. Added atoms that lie beneath a neighbour: 0. Atoms other than H, N, O, S and halogens that lie over 1.2 Å from the starting places that they best match: 4 Si (up to 4.1 Å) and 2 Ti (up to 3.3 Å; 1 lifted by over 1.5 Å, and at most 2.2). New bonds among the surface's own atoms: 6 Si–Ti and 10 Si–Si. These changes count from the rearranged start. Of the back bonds of the surface as it was first made it breaks fewer (9), so some may only undo that rearrangement.", "reaction_energies_eV (negative is downhill)": [{"reaction": "1/2 Cl₂(g) → Cl(surface)", "mean_from_the_starting_surface": {"r²SCAN+rVV10": -2.46, "RPBE": -1.9, "rev-vdW-DF2": -2.32}, "methods_on_its_sign": "they agree", "mean_from_8_to_12_in_the_cell": {"r²SCAN+rVV10": -1.79, "RPBE": -1.08, "rev-vdW-DF2": -1.62}}, {"reaction": "Cl(g) → Cl(surface)", "mean_from_the_starting_surface": {"r²SCAN+rVV10": -3.76, "RPBE": -3.19, "rev-vdW-DF2": -3.74}, "methods_on_its_sign": "they agree"}, {"reaction": "HCl(g) → Cl(surface) + 1/2 H₂(g)", "mean_from_the_starting_surface": {"r²SCAN+rVV10": -1.49, "RPBE": -0.99, "rev-vdW-DF2": -1.46}, "methods_on_its_sign": "they agree"}], "taking_off_an_atom": {"about": "The energy to take one atom of the surface into the gas, alone or with ligands from within 5 Å. PET-MAD-S ranked up to 12 unlike atoms that have enough within that reach, mostly with only their own and the nearest others, and DFT relaxed what the easiest of those left behind. That had no further search, so each value is an upper bound on its reaction's energy in this cell. A lone atom was taken from a modified site. Bonds and moves are net changes, since a like atom can drop into the hole. Only these products were tried.", "from_this_surface": [{"leaves_as": "TiCl(g)", "its_unpaired_electrons_in_r²SCAN+rVV10": 3, "energy_eV": {"r²SCAN+rVV10": 5.43, "RPBE": 4.66, "rev-vdW-DF2": 5.65}, "methods_on_the_sign": "they agree", "bonds_cut": {"Si–Ti": 2, "Ti–Cl": 3}, "its_ligands": "It had 1 of its 1 ligand already.", "atoms_tried": 8, "largest_move_of_the_rest_Å": 0.74}, {"leaves_as": "TiCl₄(g)", "its_unpaired_electrons_in_r²SCAN+rVV10": 0, "energy_eV": {"r²SCAN+rVV10": 1.62, "RPBE": -0.46, "rev-vdW-DF2": 1.62}, "methods_on_the_sign": "they disagree, though the two with dispersion agree", "bonds_cut": {"Si–Ti": 7, "Si–Cl": 4, "Ti–Cl": 1}, "net_bonds_gained_by_the_rest": {"Si–Cl": -1}, "its_ligands": "It had 2 of its 4 ligands, and took 2 from other atoms.", "atoms_tried": 7, "largest_move_of_the_rest_Å": 1.53, "with_the_rest_in_its_lowest_known_form": {"about": "Another calculation reached a lower structure of the remaining atoms, by taking TiCl₄ off the surface with added Cl (12 in the cell), in another structure of that surface. Getting there from this one may take several hops, which weren't calculated.", "energy_eV": {"r²SCAN+rVV10": 1.04, "RPBE": -1.26, "rev-vdW-DF2": 0.8}}}, {"leaves_as": "SiCl₄(g)", "its_unpaired_electrons_in_r²SCAN+rVV10": 0, "energy_eV": {"r²SCAN+rVV10": 2.43, "RPBE": 0.54, "rev-vdW-DF2": 2.65}, "methods_on_the_sign": "they agree", "bonds_cut": {"Si–Si": 3, "Si–Ti": 3, "Ti–Cl": 4, "Si–Cl": 2}, "net_bonds_gained_by_the_rest": {"Ti–Cl": 1, "Si–Cl": -1}, "its_ligands": "It had 1 of its 4 ligands, and took 3 from other atoms.", "atoms_tried": 12, "largest_move_of_the_rest_Å": 1.68}], "from_the_starting_surface": [{"leaves_as": "Ti(g)", "its_unpaired_electrons_in_r²SCAN+rVV10": 4, "energy_eV": {"r²SCAN+rVV10": 6.74, "RPBE": 6.46, "rev-vdW-DF2": 7.1}, "methods_on_the_sign": "they agree", "bonds_cut": {"Ti–Ti": 1, "Si–Ti": 6}, "atoms_tried": 8, "largest_move_of_the_rest_Å": 0.59}]}, "the_modified_layer": {"about": "All in r²SCAN+rVV10, as means over each group. For the surface's own atoms, two numbers are the values before and after the modification. Bonds are judged by distance. A back bond joins two of the starting surface's atoms, other than H and terminal groups, and counts as broken once it's 25% longer or another atom has gone into it. ICOHP (more negative for a stronger covalent bond, and not a bond energy) and the bond order ICOBI come from our DFT code's own, still provisional projection, and compare only between bonds of the same elements. Bader's charges are left out where their basins are in doubt. Löwdin's depend on the projection, and show only trends.", "added_atoms": [{"atoms": "4 Cl, bonded to 1 Si and 1 Ti", "height_over_those_Å": 1.95, "Bader_charge_e": -0.69, "Löwdin_charge_e": -0.2, "Cl–Ti": {"length_Å": 2.535, "ICOHP_eV": -2.06, "ICOBI": 0.37}, "Cl–Si": {"length_Å": 2.304, "range_Å": [2.27, 2.34], "ICOHP_eV": -3.89, "ICOBI": 0.5}}, {"atoms": "3 Cl, bonded to 1 Ti", "height_over_those_Å": 1.92, "Bader_charge_e": -0.58, "Löwdin_charge_e": -0.3, "Cl–Ti": {"length_Å": 2.239, "ICOHP_eV": -4.57, "ICOBI": 0.89}}, {"atoms": "3 Cl, bonded to 2 Ti", "height_over_those_Å": 1.28, "Bader_charge_e": -0.65, "Löwdin_charge_e": -0.28, "Cl–Ti": {"length_Å": 2.465, "range_Å": [2.37, 2.71], "ICOHP_eV": -2.69, "ICOBI": 0.46}}, {"atoms": "2 Cl, bonded to 1 Si", "height_over_those_Å": 1.78, "Bader_charge_e": -0.74, "Löwdin_charge_e": -0.17, "Cl–Si": {"length_Å": 2.095, "ICOHP_eV": -6.47, "ICOBI": 0.78}}], "lowest_and_highest_added_atom_over_the_starting_top_Å": [-0.06, 1.87], "mean_distance_to_the_nearest_like_added_atom_Å": {"Cl": 3.35}, "the_surface's_atoms": [{"atoms": "6 Si, bonded to 1 Cl of the added atoms", "rise_Å": 0.07, "Bader_charge_e": [-0.69, 0.05], "change_of_Löwdin_charge_e": 0.31, "back_bonds_an_atom": {"before": 6.0, "kept": 4.8, "broken": 1.2, "new": {"Si": 1.5}}, "kept_back_bonds": {"to": "Si, Ti", "length_Å": [2.616, 2.681], "ICOHP_eV": [-2.24, -1.92], "ICOBI": [0.405, 0.334]}}, {"atoms": "5 Ti, bonded to 1 Cl of the added atoms", "rise_Å": 0.1, "Bader_charge_e": [1.25, 1.39], "change_of_Löwdin_charge_e": 0.01, "back_bonds_an_atom": {"before": 6.4, "kept": 6.0, "broken": 0.4, "new": {"Si": 1.6}}, "kept_back_bonds": {"to": "Si, Ti", "length_Å": [2.623, 2.722], "ICOHP_eV": [-2.0, -1.55], "ICOBI": [0.431, 0.311]}}, {"atoms": "2 Ti, bonded to 2 Cl of the added atoms", "rise_Å": 0.15, "Bader_charge_e": [1.26, 1.42], "change_of_Löwdin_charge_e": 0.07, "back_bonds_an_atom": {"before": 7.5, "kept": 7.5}, "kept_back_bonds": {"to": "Si", "length_Å": [2.636, 2.716], "ICOHP_eV": [-1.79, -1.52], "ICOBI": [0.368, 0.317]}}, {"atoms": "1 lifted Ti, bonded to 4 Cl of the added atoms", "rise_Å": 2.16, "Bader_charge_e": [1.2, 1.63], "change_of_Löwdin_charge_e": 0.25, "back_bonds_an_atom": {"before": 7.0, "kept": 2.0, "broken": 5.0}, "kept_back_bonds": {"to": "Si", "length_Å": [2.628, 2.537], "ICOHP_eV": [-2.03, -2.27], "ICOBI": [0.44, 0.538]}}], "broken_back_bonds_in_the_cell": 17}, "levels_eV": {"work_function_before_and_after": {"r²SCAN+rVV10": [4.5, 5.52], "RPBE": [4.3, 5.31], "rev-vdW-DF2": [4.58, 5.57]}, "its_change": {"r²SCAN+rVV10": 1.02, "RPBE": 1.01, "rev-vdW-DF2": 0.99}}, "other_structures": {"others_that_r²SCAN+rVV10_relaxed_to_within_0.01_to_0.2_eV_a_cell": 2, "some_with_other_sites_or_bonds (which needn't be the next lowest)": [{"r²SCAN+rVV10_energy_above_this_one_eV_a_cell": 0.08, "added_atoms": "8 Cl bonded to 1 Si and 1 Ti; 4 Cl bonded to 1 Ti. Broken bonds of the surface's own: 13. New ones: 18."}, {"r²SCAN+rVV10_energy_above_this_one_eV_a_cell": 0.76, "added_atoms": "4 Cl bonded to 1 Ti; 3 Cl bonded to 1 Si and 1 Ti; 3 Cl bonded to 2 Ti; 2 Cl bonded to 1 Si. Broken bonds of the surface's own: 15. New ones: 12."}]}, "structure": {"about": "Relaxed in r²SCAN+rVV10, in Cartesian Å, and without its 48 deepest atoms.", "cell": [[12.547, 0.0, 0.0], [-1.763, 12.492, 0.0], [0.0, 0.0, 26.0]], "added": ["Cl -1.05 7.55 11.85", "Cl 3.75 7.14 10.89", "Cl 8.99 5.57 10.84", "Cl 9.90 10.23 10.83", "Cl 8.51 0.77 10.78", "Cl 5.35 3.93 10.76", "Cl 7.08 8.53 10.71", "Cl 11.35 2.47 10.48", "Cl 3.85 11.63 10.47", "Cl 0.52 11.57 10.44", "Cl 2.15 2.38 10.41", "Cl 0.67 5.27 9.91"], "others": ["Ti 9.70 7.85 10.53", "Si 4.37 6.73 8.94", "Ti 0.44 2.26 8.56", "Ti 8.51 0.78 8.55", "Ti 5.09 3.90 8.54", "Ti 2.22 11.71 8.53", "Si 10.33 3.01 8.50", "Ti 10.27 10.11 8.49", "Si 4.92 11.10 8.48", "Si 11.20 7.63 8.48", "Ti 5.95 8.69 8.48", "Ti 9.36 5.52 8.48", "Si 3.10 1.75 8.45", "Si -0.39 12.30 8.41", "Si 0.57 9.36 8.34", "Si 11.30 0.09 8.33", "Si 5.71 1.42 8.32", "Si 7.77 3.23 8.32", "Si 3.15 9.27 8.30", "Si -0.63 4.90 8.30", "Si 7.56 10.87 8.29", "Si 6.68 6.19 8.28", "Si 8.60 8.00 8.26", "Si 2.98 5.26 7.92", "Ti 10.78 1.58 6.36", "Ti 2.71 3.13 6.35", "Si 0.06 3.66 6.35", "Ti 3.62 7.74 6.33", "Ti 0.03 10.91 6.33", "Ti 6.27 0.00 6.33", "Si 10.78 8.84 6.33", "Ti 7.20 4.68 6.31", "Si 0.93 1.03 6.28", "Si 3.55 0.54 6.28", "Ti 8.05 9.40 6.28", "Si 5.37 9.91 6.27", "Si 0.93 8.28 6.27", "Si 9.89 4.17 6.27", "Si 8.07 2.06 6.27", "Si 9.87 11.44 6.26", "Si 5.41 2.59 6.26", "Si 2.71 10.43 6.25", "Si 7.20 12.02 6.25", "Si 6.29 7.33 6.25", "Ti 11.58 6.27 6.24", "Si 8.94 6.76 6.24", "Si 1.60 5.91 6.21", "Si 4.62 5.13 6.21"]}, "run_times": ["r²SCAN+rVV10 relaxation of the starting surface in our DFT code, with other functionals' single points, 2 runs (96 atoms): 1,681 to 2,673 s each on 16 vCPUs (AMD EPYC, Intel Xeon).", "r²SCAN+rVV10 relaxations of a gas in our DFT code, with other functionals' single points, 8 runs (1 to 5 atoms): 29 to 2,824 s each on 8 vCPUs (AMD EPYC).", "r²SCAN+rVV10 relaxations with the treatment undone, in our DFT code (96 atoms): 301 s on 32 vCPUs (AMD EPYC 9755).", "r²SCAN+rVV10 relaxations of the surfaces that products leave behind, in our DFT code, with other functionals' single points, 2 runs (95 to 103 atoms): 4,772 to 8,414 s each on 32 vCPUs (Intel Xeon, Intel Xeon 6975P-C).", "basin hopping on the learned potentials PET-MAD-XS and PET-MAD-S (1.6), 5 runs (108 atoms): 1,923 to 4,452 s each on 16 vCPUs (AMD EPYC, Intel Xeon).", "random changes to structures, with no calculation: 9 s on 4 vCPUs (AMD EPYC).", "relaxations with a learned potential, and not DFT, 3 runs (108 atoms): 1 to 11 s each on one shared H100.", "r²SCAN+rVV10 relaxations of a coverage's candidates in our DFT code, with other functionals' single points, 4 runs (108 atoms): 2,798 to 6,321 s each on 32 vCPUs (Intel Xeon, Intel Xeon 6975P-C).", "a look for atoms to remove, on the learned potential PET-MAD-S (1.6): 67 s on 32 vCPUs (AMD EPYC 9755)."]}